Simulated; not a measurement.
{"formula": "Mg3Ni6Ga2", "space_group": "Im-3m", "property": "plasma frequency and Fermi velocity", "method": {"name": "r²SCAN", "program": "The DFT code and BoltzTraP2 26.3.1", "known_error": "In our tests on 28 metals, its plasma frequencies missed the measured ones by 13% in the median and were mostly too high, most of all in the magnets Fe and FeSn, at 1.7 and 2.6 times the measured."}, "notes": ["BoltzTraP2 interpolated the bands from 84 irreducible k-points. The sums over the Fermi surface are at 300 K, without spin–orbit coupling. The plasma frequency is Drude's, unscreened. All electrons are taken to have one mean free path λ, which isn't calculated. Correlations that make electrons heavier are left out."], "values": {"plasma_frequency_eV": 3.69, "rms_fermi_velocity_1e5_m_per_s": 3.89, "resistivity_times_mean_free_path_1e-16_ohm_m2": 14.8}, "structure": {"cell": {"a": 8.475}, "sites": [["Mg", "12e", 0.2904, 0, 0], ["Ni", "24h", 0, 0.3382, 0.3382], ["Ga", "8c", 0.25, 0.25, 0.25]], "relaxed_in": "r²SCAN", "starting_structure": "a calculated one from the Alexandria database"}, "ground_state": {"method": "r²SCAN", "program": "dft", "energy_above_hull_meV_per_atom": 52, "magnetic_order": "none"}, "notes_on_the_results": {"notes": ["On their own k-mesh, these sums have 0.48 states per eV and atom at the Fermi level."]}, "run_times": {"this_property": ["r²SCAN single point with band energies, 5 runs (22 atoms, 6×6×6 k-mesh): from 10 s (bands at 84 k-points) to 1.7 min (bands at 320 k-points) on 16 vCPUs, summing to 4.0 min.", "BoltzTraP2, band interpolation and Boltzmann transport, 3 runs (22 atoms, 11 bands): from 7 s (35 irreducible k-points) to 8 s (84 irreducible k-points) on 4 vCPUs (AMD EPYC), summing to 23 s.", "Together these used 65 vCPU-minutes."]}}